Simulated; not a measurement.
{"formula": "CaCuAs", "space_group": "P-6m2", "property": "relaxed structure and formation energy", "method": {"name": "r²SCAN", "program": "dft", "known_error": "On compounds other than oxides and halides in our tests, it missed measured formation enthalpies by 0.06 eV per atom and volumes by 1.6% on average. Its competing phases and elements may have used any of our builds. Put on one zero, their energies agreed within 0.13 meV per atom in nine of ten, but about one magnetic run in fifty ended in another state."}, "notes": ["A learned potential took the relaxation's first steps, and DFT finished it. No distortion of lower symmetry was looked for, except any that an order of spins or orbitals brings, so the crystal may be unstable against one.", "The hull is built from a list of measured and predicted phases of these elements, in the same method. Most of those were relaxed by a learned potential and then loosely by DFT, which in a few left the potential's cell as it was.", "In our tests the cohesive energies of 22 transition metals missed by 0.4 eV per atom on average, and a compound carries its elements' errors in proportion.", "The states at the Fermi level are averaged over about 0.1 eV.", "The formation energy is relative to fcc Ca, fcc Cu and black As (not its usual form)."], "values": {"formation_energy_eV_per_atom": -0.903, "energy_above_hull_meV_per_atom": 43, "cohesive_energy_eV_per_atom": 3.85, "band_gap_eV": 0.0, "states_at_fermi_level_per_eV_per_atom": 0.26, "unenhanced_sommerfeld_coefficient_mJ_per_K2_per_mol_of_atoms": 0.6, "density_g_per_cm3": 4.91, "volume_Å3_per_atom": 20.14, "magnetic_order": "none", "dimensions_of_bonding": 3, "is_polar": false, "nearest_neighbours_Å": {"Cu–As": 2.37, "Ca–Cu": 3.15}, "neighbours": {"Ca": "6 Cu at 3.15 Å and 6 As at 3.15 Å [CaAs₆ trigonal prism]", "Cu": "3 As at 2.37 Å and 6 Ca at 3.15 Å [CuAs₃ trigonal plane]", "As": "3 Cu at 2.37 Å and 6 Ca at 3.15 Å"}, "lowest_mixture_of_other_formulas": [{"formula": "CaAs", "space_group": "P-62m", "share_of_atoms": 0.667, "formation_energy_eV_per_atom": -1.288, "structure_is_from": "the Materials Project"}, {"formula": "Cu", "share_of_atoms": 0.333}], "energy_above_that_mixture_meV_per_atom": -44}, "structure": {"cell": {"a": 4.105, "c": 4.141}, "sites": [["Ca", "1a", 0, 0, 0], ["Cu", "1d", "1/3", "2/3", 0.5], ["As", "1f", "2/3", "1/3", 0.5]], "relaxed_in": "r²SCAN", "before_relaxation": {"source": "a calculated one from the Alexandria database", "space_group": "P-6m2", "cell": {"a": 4.142, "c": 4.167}, "sites": [["Ca", "1a", 0, 0, 0], ["Cu", "1d", "1/3", "2/3", 0.5], ["As", "1f", "2/3", "1/3", 0.5]]}}, "notes_on_the_results": {"notes": ["Through its 6 As, Ca shares faces with 2 Ca, edges with 6 Ca and 6 Cu, and corners with 12 Ca (Ca–As–Ca 136°) and 6 Cu. Through its 3 As, Cu shares edges with 6 Ca, and corners with 6 Ca and 6 Cu (Cu–As–Cu 120°).", "The crystal lies 43 meV per atom above another structure of this formula, one from the Materials Project in space group P6_3/mmc. That structure has a formation energy of −0.946 eV per atom and 19.9 Å³ per atom, and is listed with 6 atoms in its primitive cell. On its own mesh of k-points, that structure's gap is 0.2 eV in r²SCAN (a full calculation, which looks between those k-points, may find it up to 1 eV narrower, or closed). The Materials Project or the COD lists a sample in that space group.", "No lower state came from starting with parallel spins.", "Its electrons could fill whole bands, but these overlap the next by at least 0.85 eV."]}, "run_times": {"relaxation_and_ground_state": ["The learned potential PET-MAD, first guess at the structure, which DFT may not use (3 atoms): 12 s on 4 vCPUs (AMD EPYC).", "r²SCAN single point, 4 runs (3 atoms): from 7 s (9×9×9 k-mesh, light settings) to 11 s (9×9×9 k-mesh, spin-polarised, light settings) on 4 vCPUs (Intel Xeon), summing to 38 s.", "r²SCAN relaxation (3 atoms, 9×9×9 k-mesh, 4 steps): 10 s on 4 vCPUs (Intel Xeon).", "r²SCAN relaxation (3 atoms, 16×16×16 k-mesh, 4 steps): 15 s on 16 vCPUs (Intel Xeon).", "r²SCAN single point with band energies (3 atoms, 10×10×10 k-mesh, bands at 278 k-points): 12 s on 4 vCPUs (Intel Xeon).", "Together these used 8.8 vCPU-minutes."]}}